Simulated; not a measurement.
{"property": "binding of a point defect to a dislocation", "host": "AlSb", "host_structure": "zinc-blende", "dislocation": "90° Shockley partial", "burgers_vector": "1/6⟨112⟩, 2.52 Å long", "line": "⟨110⟩", "glide_plane": "{111}", "core": "Al core", "form": "glide set, with the double-period reconstruction", "defect": "interstitial Be", "series": ["Interstitials at the 90° Shockley partial (Al core; double period) in AlSb, by defect", "Interstitial Be at the dislocations of AlSb, by dislocation"], "definition": "The defect's energy in the perfect crystal less that at its best place found at the core, each over the same cell without it, so that a positive value means attraction. The defect is defined by the atoms added and removed, and may take any shape. The main value has the Fermi level at the middle of each method's own gap, and on each side the charge that HSE06 makes stable there, among those found. The cores' own bands keep their filling.", "cell": "A periodic cell of 576 atoms, 17.5 Å long along the line, has two straight dislocations of opposite sign, joined by a ribbon of intrinsic stacking fault. Each lies 21 Å from the nearest other, and the cell was strained to cancel its mean stress, except along the line. The two cores are chemically unlike, and can carry opposite charges, which shifts each one's electrostatic potential. One dislocation takes the defect.", "method": "Plane-wave PAW DFT in our DFT code, at 0 K, with no vibrations or spin–orbit coupling. Every run has a cutoff of 330 eV (the middle of its fade, and below the program's default for many elements), with our DFT code's larger frozen core for Sb, and Gaussian smearing of 0.01 eV. r²SCAN relaxed the structures, at its own lattice. The values in HSE06 and a dielectric-dependent r²SCAN hybrid (9.7% exact exchange, which is 1/ε∞ in r²SCAN) are single points on those. Each supercell's energy follows our DFT code's search for lower electronic states, magnetic ones included. The reference is a perfect supercell of 576 atoms with the same length along the line. Forces are under 0.02 eV/Å, at the k-point (¼, ¼, ¼). Charged cells have Kumagai and Oba's correction, with r²SCAN's static permittivity (a mean of 11.6), and the two cells are aligned by the potential at the atoms farthest from the cores. A charge counts only where our own test finds its carriers bound to the defect, and not spread through the cell or along a core. A carrier that only a hybrid's own relaxation would trap is missed.", "search": "At the core the learned potential PET-MAD made 96 relaxations, from unlike hollows and other places and from random leaps. At each charge of the main search another learned potential relaxed 76 starts. In 96 more in all, the interstitial had changed places with a near atom. DFT relaxed 15 structures: the lowest of those, and at other charges its own lowest and some with a bond opened, and some for their likeness to the crystal's best. The perfect crystal was searched likewise, with 21 in DFT.", "known_errors": "This kind of calculation missed its small check against measurements. In Si, r²SCAN binds neutral O 44% and neutral B 90% more strongly than measured, and neutral Au 53% more weakly, though measurements average over sites. A weaker check of sites, mostly against images of nitride alloys, passed with 9 of 10: in eight cases in GaN, AlN and diamond (four from one experiment) r²SCAN puts the solute on the observed side of the core, as its size alone would, and in GaN it picks the dislocation that gathers more Al, but not the one that gathers more Mg. Binding energies in other hosts, and the charge levels, are unchecked. In 15 repeats, a cell with 1.8 times the atoms changed r²SCAN's binding by 0.025 eV (3%) on average, and by up to 0.08 eV (20%) for a charged dopant in GaAs. In 5, a longer line changed it by 0.016 eV (1%) on average. In 29 random cases, two searches from different seeds, one twice as wide and neither with exchanges of atoms, gave main values within 0.05 eV in 25. For a vacancy and an interstitial in SiC they differed by 0.6 and 0.7 eV (19 and 66%). In 6 cases the energy at some charge differed by over 0.1 eV, so the other charges and the levels are less sure. On 67 bindings in 14 semiconductors, r²SCAN in VASP differed by 0.024 eV (2%) on average, and at most by 0.18 eV (43%), for Cu in InP. That leaves out five in which VASP ended in another spin state, and those in which it gave no value. In 58 tests of r²SCAN, PBEsol and RPBE on small cells, these settings gave forces within 0.5% of those at 600 eV with the default cores.", "doubts": ["A charged defect's binding here includes the electrostatic potential of a charged line, which depends on the distance to the other core, and in a real crystal on its screening."], "charge": {"at_the_core": 2, "in_the_perfect_crystal": 0}, "binding_energy_eV": {"r²SCAN": 0.6, "HSE06": 0.63, "dielectric-dependent r²SCAN hybrid": 0.7}, "agreement": "All find attraction. They span 0.10 eV, or 16% of their mean size.", "by_charge": {"+3": {"r²SCAN at the core": "2 Sb + 3 Al at 2.43–2.76 Å, 1.0 μB, but not stable while the clean core is neutral, so the core itself may hold these carriers", "r²SCAN in the perfect crystal": "not calculated"}, "+2": {"r²SCAN at the core": "2 Sb + 3 Al at 2.42–2.78 Å, 0.0 μB", "r²SCAN in the perfect crystal": "3 Sb + 3 Al at 2.50–2.77 Å, 0.0 μB", "binding_eV": {"r²SCAN": 1.55, "HSE06": 1.57}}, "+1": {"r²SCAN at the core": "leaves electrons in a band", "r²SCAN in the perfect crystal": "4 Sb + 1 Al at 2.42–2.62 Å, 1.0 μB"}, "0": {"r²SCAN at the core": "1 Al + 2 Sb at 2.16–2.35 Å, 0.0 μB", "r²SCAN in the perfect crystal": "4 Sb + 1 Al at 2.44–2.61 Å, 0.0 μB", "binding_eV": {"r²SCAN": -0.46, "HSE06": -0.48}}, "−1": {"r²SCAN at the core": "not calculated", "r²SCAN in the perfect crystal": "3 Al + 3 Sb at 2.44–2.72 Å, 1.0 μB, and metastable, as freeing carriers to a band gains 0.92 eV"}, "−2": {"r²SCAN at the core": "not calculated", "r²SCAN in the perfect crystal": "2 Al + 3 Sb at 2.33–2.65 Å, 0.0 μB, and metastable, as freeing carriers to a band gains 0.59 eV"}}, "charge_levels": {"about": "Transitions between the charges that count, in eV above the perfect crystal's valence edge, so with no shallow, hydrogen-like ones. HSE06 has only the charges that r²SCAN makes stable, or nearly so, in or near its gap, at the core or in the crystal. The core's are given only within the window in which the clean core stays neutral, as judged by the clean array's bands and by opening a bond to trap two carriers.", "r²SCAN": {"crystal's_gap": 1.52, "in_the_perfect_crystal": {"+2/+1": 0.26, "+1/0": 0.31}, "window": [0.31, 0.85], "at_the_core": "none found", "binding_eV_with_the_Fermi_level_at_the_window's_ends": [1.49, 0.41]}, "HSE06": {"crystal's_gap": 1.79, "in_the_perfect_crystal": {"+2/0": 0.42}, "window": [0.37, 1.15], "at_the_core": "none found", "binding_eV_with_the_Fermi_level_at_the_window's_ends": [1.57, 0.12]}}, "by_place": {"about": "r²SCAN's binding at each unlike place that it relaxed, with the charge +2 there and in the perfect crystal.", "columns": ["x from the core's middle (Å)", "y", "the clean site's volume (% over the crystal's)", "nearest atoms", "binding (eV)"], "rows": [[-0.8, 0.8, -1.4, "2 Sb + 3 Al at 2.42–2.78 Å", 1.55], [0.8, 0.7, -1.0, "2 Sb + 3 Al at 2.42–2.76 Å", 1.53], [0.0, 0.3, -0.4, "3 Sb + 1 Al at 2.41–2.58 Å", 1.34], [-1.4, 1.8, -2.0, "3 Al + 3 Sb at 2.34–2.68 Å", 1.31]]}, "structures_in_r²SCAN": {"about": "Of the main states. Atoms are given in Å from the guest, with z along the line, and at the core y normal to {111}. The crystal's nearest neighbours are 2.68 Å apart. An interstitial's clean site is the six nearest atoms of the clean cell. A Löwdin charge depends on its basis, and suits only a comparison of the two places.", "clean_core": {"period_ang": 8.74, "in_8.74_ang_of_line": {"rings_of_3_4_5_or_7_atoms": {"5": 4, "7": 8}, "atoms_without_their_four_usual_neighbours": {"Al bonded to 1 Al and 3 Sb": 4}}, "shortest_and_longest_bonds_ang": {"Al–Sb": [2.62, 2.8], "Al–Al": [2.6, 2.6]}, "least_and_greatest_bond_angle_deg": [91, 136]}, "at_the_core": {"ang_from_the_core's_middle": 1.1, "side": "the extra half-plane's (compressed)", "clean_site's_Voronoi_volume_percent_over_the_crystal's": -1.4, "electron's_potential_energy_at_the_clean_site_over_the_far_atoms'_eV": 0.64, "nearest_atoms": "2 Sb + 3 Al at 2.42–2.78 Å", "host_atoms_that_moved_over_0.3_bonds": 0, "Lowdin_charge_e": 1.35, "moment_added_to_the_cell_muB": 0.0, "charge_correction_eV": 0.23, "atoms": ["Be 0.00 0.00 0.00", "Sb 1.76 -1.60 0.46", "Al 0.19 -0.41 2.41", "Al -2.29 -0.30 0.97", "Sb 0.71 2.02 -1.35", "Al 1.65 -0.50 -2.19", "Al -0.48 3.14 0.86", "Sb 0.77 2.14 2.97", "Sb -2.95 2.26 0.86", "Sb -3.47 -1.48 -1.18", "Sb -0.01 -1.54 -3.98", "Al -2.51 -0.67 -3.52", "Al 0.98 -4.21 0.77", "Al 4.26 -0.62 0.91", "Al 3.23 3.00 -1.29", "Al -0.46 2.96 -3.61"]}, "in_the_perfect_crystal": {"nearest_atoms": "4 Sb + 1 Al at 2.44–2.61 Å", "host_atoms_that_moved_over_0.3_bonds": 1, "Lowdin_charge_e": 1.31, "moment_added_to_the_cell_muB": 0.0, "relaxation_volume_from_the_cell's_pressure_ang3": -0.1, "atoms": ["Be 0.00 0.00 0.00", "Sb 1.15 -0.81 -1.99", "Al -1.18 0.83 2.04", "Sb -0.04 2.61 0.06", "Sb -2.47 -0.84 0.06", "Sb 1.18 -0.84 2.17", "Al -0.05 0.04 -4.22", "Al 3.68 0.04 -2.07", "Al 1.19 -3.48 -2.07", "Al -1.34 3.60 -2.07", "Al 2.46 3.60 0.12", "Al 3.71 0.06 2.29", "Al 1.18 -3.52 2.29", "Al -3.84 0.06 -2.07", "Al -2.57 -3.52 0.12", "Al -1.32 3.62 2.28", "Al -3.85 0.03 2.28", "Al -0.05 0.03 4.48"]}}, "run_times": ["r²SCAN relaxation of the host alone in the dipole's cell, with a search for lower electronic states, in our DFT code (576 atoms): 659 s on 32 vCPUs (AMD EPYC).", "a search of a defect's sites and shapes, with the learned potential PET-MAD, 2 runs (576 atoms): 285 to 502 s each on 16 vCPUs (AMD EPYC 9755).", "r²SCAN relaxation of the defect in the dipole's cell, with a search for lower electronic states, in our DFT code, 15 runs (577 atoms): 36 to 113 s each on one H100.", "relaxations with a learned potential, and not DFT, 14 runs (577 atoms): 5 to 23 s each on one shared H100.", "HSE06 single point of the defect in the dipole's cell, with a search for lower electronic states, in our DFT code, 3 runs (577 atoms): 65 to 73 s each on one H100.", "HSE06 single point of the host alone in the dipole's cell, with a search for lower electronic states, in our DFT code (576 atoms): 63 s on one H100.", "r²SCAN relaxation of carriers that the clean core traps, in the dipole's cell, with a search for lower electronic states, in our DFT code, 2 runs (576 atoms): 35 to 84 s each on one H100.", "HSE06 single point of carriers that the clean core traps, in the dipole's cell, with a search for lower electronic states, in our DFT code (576 atoms): 69 s on one H100.", "dielectric-dependent r²SCAN hybrid single point of the defect in the dipole's cell, with a search for lower electronic states, in our DFT code (577 atoms): 93 s on one H100.", "dielectric-dependent r²SCAN hybrid single point of the host alone in the dipole's cell, with a search for lower electronic states, in our DFT code (576 atoms): 90 s on one H100.", "r²SCAN relaxation of the host alone in the perfect supercell, with a search for lower electronic states, in our DFT code (576 atoms): 31 s on one H100.", "r²SCAN relaxation of the defect in the perfect supercell, with a search for lower electronic states, in our DFT code, 21 runs (577 atoms): 36 to 197 s each on one H100.", "HSE06 single point of the defect in the perfect supercell, with a search for lower electronic states, in our DFT code, 3 runs (577 atoms): 62 to 64 s each on one H100.", "HSE06 single point of the host alone in the perfect supercell, with a search for lower electronic states, in our DFT code (576 atoms): 67 s on one H100.", "dielectric-dependent r²SCAN hybrid single point of the defect in the perfect supercell, with a search for lower electronic states, in our DFT code (577 atoms): 99 s on one H100.", "dielectric-dependent r²SCAN hybrid single point of the host alone in the perfect supercell, with a search for lower electronic states, in our DFT code (576 atoms): 93 s on one H100.", "r²SCAN relaxation of the host after the guest has left, in the dipole's cell, with a search for lower electronic states, in our DFT code (576 atoms): 42 s on one H100."]}